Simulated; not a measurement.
{"material": "amorphous SiO₂/largely crystalline HfO₂ with an oxide layer of Nb, at 3.6×10¹⁴ cations/cm²", "family": "thinner and thicker dipole layers between amorphous silica and largely crystalline hafnia", "design": {"dopant": "Nb", "codopant": null, "share": 50, "cations": 4}, "added_cations_1e14_per_cm2": {"Nb": 3.63}, "method": "Learned potentials made this structure. NEP89 quenched the two films, and PET-MAD relaxed them, and then, with every mass set to 25 u, melted the middle of the stack at 5000 K, held it at 3200 K for 4.5 ps, cooled it to 1400 K in 9 ps and then to 100 K, and relaxed it. r²SCAN at 500 eV (PAW, Γ point, dipole correction) then relaxed it for up to 12 steps, towards 0.12 eV/Å. Atoms tagged 0 stayed where the potentials put them, and those tagged 2 moved as one body. The undoped stacks' and crystalline oxides' values were calculated beforehand in the DFT code, with the same PAW files. A threshold shift is the vacuum step of a blank, which is the same stack with a layer of HfO₂, less this stack's. The blank's layer has as many cations as this one. What HSE06 adds to the blank is taken from a blank with eight. No cell was tested for whether bonds still join the silica to the hafnia.", "check_against_measurements": "At this dose the method failed its check. With La, Al and Y, mean shifts from the blank were 0.165 V off, where predicting no shift gives 0.166, though the three came out in the measured order. From the stack with no layer, which wasn't the check's zero, they were 0.05 V off. The measured values were interpolated or scaled from other doses, and the other elements and quantities are unchecked at this one. No measured shift was compared for Nb.", "limits": "There is no silicon channel, gate metal or fixed charge, and the layer was put at the interface by hand. The potentials have no explicit long-range electrostatics. PET-MAD's energies favour large dipoles more than r²SCAN's do, so it probably exaggerates differences between layers. The slab's free faces can set its gap. The melt's height is fixed by an assumed volume for each oxide, which the added thickness mostly repeats.", "note": "This is one small glass. Its step scatters from glass to glass by 0.6 to 1.2 V, depending on the layer, so only the mean of many is a prediction. A state's shares are as the DFT code divides it among the atoms, and another division would give other shares.", "zero_of_the_shifts": "The blank only adds HfO₂ to HfO₂, which should shift nothing, yet its vacuum step lies 0.21 ± 0.05 V from that of the stack with no layer, for an unknown cause. So the zero of these shifts is unsure by about that much, and those from the blank were mostly more negative than the measured ones.", "threshold_shift_of_all_cells_V": {"mean": -0.245, "standard_error": 0.067, "cells": 128, "mean_from_the_stack_with_no_layer": -0.032}, "r2SCAN": {"vacuum_step_hafnia_less_silica_eV": -1.351, "slab_gap_eV": 2.829, "highest_filled_state_shares": {"O": 0.94, "Si": 0.0, "Hf": 0.05, "Nb": 0.0}, "lowest_empty_state_shares": {"O": 0.31, "Si": 0.0, "Hf": 0.04, "Nb": 0.65}, "threshold_shift_V": -0.191, "largest_force_left_eV_per_angstrom": 0.107, "dopants": {"Nb": {"effective_coordination_number": 4.47, "oxygen_bond_angstrom": 1.914, "share_of_its_oxygens_on_Si": 0.16, "share_of_its_oxygens_on_Hf": 0.84}}, "Si_O_Si_bridges": 42, "oxygens_on_one_Si": 12, "O_O_bonds": 0}, "structure_from_the_learned_potentials": {"cell_angstrom": [10.5, 10.5, 28.0], "elements": "O Si Si Si O O O Si O O O O O O O Si O O Si Si O O Si O O Si O O Si O Si O Si O Si O O O Si O O O O O Si Si O O O Si O O O O Si O O Si O O O O O Si O Si O Si Si Si O O O O O Hf O Hf O O Hf Hf Hf Hf Hf O O O Hf O O O O Hf O Hf O O O O O O O O O O O O O Hf O Hf Hf O Hf Hf O O O O Hf Hf O O O Hf O O Hf O Hf Hf Hf O O O Hf O O O O Hf O O Nb O O O O Nb O O O Nb Nb O O O", "tags": "11101010011010101100010010001110100001111110111101101010100001010011101011112111111121212122222122121222122212212221111121112221112222112212212111111111111111", "positions_angstrom": [[9.78, 8.167, 10.729], [6.484, 9.326, 10.491], [2.337, 8.118, 11.369], [6.634, 8.382, 7.415], [8.9, 4.567, 17.56], [3.826, 2.789, 8.73], [9.912, 6.927, 14.538], [9.465, 2.589, 8.182], [0.504, 2.255, 7.719], [5.824, 7.976, 11.145], [1.646, 7.577, 10.0], [0.215, 10.23, 7.676], [7.817, 9.556, 11.34], [9.564, 5.928, 5.995], [5.838, 0.326, 10.89], [0.152, 10.073, 6.041], [10.352, 3.102, 11.755], [6.337, 2.862, 10.36], [8.408, 1.641, 5.746], [4.251, 2.934, 7.19], [5.741, 6.997, 7.416], [6.115, 3.335, 16.042], [5.97, 5.375, 7.337], [7.142, 5.053, 6.274], [6.776, 5.499, 11.188], [5.689, 0.572, 6.008], [8.088, 7.968, 6.871], [10.138, 7.206, 8.306], [9.456, 1.841, 11.252], [1.604, 4.911, 12.484], [5.981, 4.431, 10.275], [8.391, 1.663, 7.38], [3.343, 3.247, 10.177], [6.766, 9.087, 8.857], [2.854, 0.858, 6.053], [1.548, 0.157, 5.381], [4.211, 0.313, 5.338], [1.42, 0.902, 9.91], [0.106, 7.084, 9.846], [7.339, 7.318, 13.177], [4.362, 4.446, 10.673], [6.853, 0.985, 17.233], [1.837, 3.825, 10.128], [4.683, 4.481, 6.891], [9.335, 9.375, 11.688], [2.379, 0.673, 11.252], [1.906, 0.775, 12.813], [9.249, 2.154, 9.693], [3.076, 2.492, 6.128], [0.294, 8.153, 13.896], [10.43, 5.577, 10.479], [6.43, 4.784, 8.773], [3.443, 7.101, 11.846], [9.149, 4.119, 7.786], [6.25, 6.714, 12.167], [2.651, 0.53, 7.664], [2.891, 9.628, 11.123], [9.586, 7.378, 6.772], [9.504, 0.503, 5.347], [8.792, 3.213, 5.347], [6.974, 1.133, 5.157], [5.776, 2.465, 12.877], [6.045, 9.573, 6.502], [6.417, 1.747, 11.522], [5.433, 1.809, 7.044], [8.686, 4.574, 6.292], [7.999, 1.769, 11.937], [3.393, 7.098, 16.199], [0.766, 4.377, 11.234], [1.196, 0.878, 8.297], [8.281, 4.464, 14.557], [10.424, 8.464, 5.875], [1.615, 5.154, 18.959], [5.87, 4.907, 18.289], [3.334, 3.236, 17.794], [1.601, 0.497, 14.731], [10.147, 1.313, 21.028], [3.602, 5.19, 18.989], [4.751, 6.922, 19.186], [8.681, 10.37, 18.974], [6.774, 3.157, 18.071], [0.609, 8.528, 17.315], [7.982, 8.0, 14.889], [6.562, 0.173, 19.063], [6.647, 5.092, 22.416], [6.867, 9.651, 15.253], [4.898, 9.044, 22.781], [8.37, 2.414, 19.241], [4.898, 7.676, 21.31], [5.291, 5.835, 13.167], [3.142, 3.842, 20.83], [6.647, 6.56, 21.022], [10.15, 3.842, 20.834], [10.146, 5.091, 22.419], [3.145, 1.313, 21.025], [10.268, 5.888, 18.959], [4.894, 3.795, 22.781], [1.399, 9.041, 22.782], [3.359, 3.997, 14.633], [10.146, 6.561, 21.026], [7.632, 6.622, 16.281], [1.399, 3.794, 22.793], [1.396, 0.984, 22.843], [8.397, 0.987, 22.842], [1.216, 8.058, 12.586], [8.393, 6.239, 22.84], [6.654, 3.84, 20.833], [4.898, 0.985, 22.835], [5.465, 2.194, 19.159], [4.897, 2.426, 21.31], [6.654, 9.089, 20.827], [2.792, 1.181, 17.852], [1.396, 7.676, 21.308], [1.396, 6.237, 22.84], [8.397, 7.678, 21.308], [3.311, 5.662, 13.195], [4.878, 7.764, 16.175], [6.411, 8.904, 18.034], [2.491, 8.084, 17.062], [4.46, 0.053, 18.303], [10.147, 10.338, 22.414], [5.195, 9.735, 16.515], [3.437, 0.131, 15.952], [7.723, 1.712, 14.602], [3.148, 6.562, 21.026], [6.649, 10.341, 22.412], [10.149, 9.09, 20.826], [1.294, 1.991, 19.186], [6.622, 6.842, 18.197], [8.353, 6.914, 19.184], [1.396, 2.428, 21.317], [8.399, 2.43, 21.315], [3.146, 10.337, 22.412], [8.402, 3.796, 22.792], [9.535, 1.804, 17.109], [9.478, 9.013, 13.306], [3.146, 5.09, 22.417], [6.65, 1.312, 21.023], [3.371, 5.619, 16.954], [4.898, 6.238, 22.843], [8.4, 9.044, 22.784], [8.585, 0.449, 15.919], [3.146, 9.089, 20.825], [0.981, 10.475, 17.804], [6.823, 3.208, 14.372], [2.797, 6.752, 14.744], [10.338, 6.62, 17.068], [10.04, 0.328, 11.504], [3.431, 1.922, 11.121], [9.997, 1.187, 18.745], [0.628, 4.487, 15.732], [1.113, 9.003, 15.011], [1.889, 2.064, 16.113], [2.409, 3.912, 16.146], [9.395, 5.291, 15.931], [9.266, 9.074, 16.266], [0.782, 7.667, 19.13], [10.22, 0.812, 14.825]]}, "structure_after_r2SCAN": {"cell_angstrom": [10.5, 10.5, 28.0], "elements": "O Si Si Si O O O Si O O O O O O O Si O O Si Si O O Si O O Si O O Si O Si O Si O Si O O O Si O O O O O Si Si O O O Si O O O O Si O O Si O O O O O Si O Si O Si Si Si O O O O O Hf O Hf O O Hf Hf Hf Hf Hf O O O Hf O O O O Hf O Hf O O O O O O O O O O O O O Hf O Hf Hf O Hf Hf O O O O Hf Hf O O O Hf O O Hf O Hf Hf Hf O O O Hf O O O O Hf O O Nb O O O O Nb O O O Nb Nb O O O", "tags": "11101010011010101100010010001110100001111110111101101010100001010011101011112111111121212122222122121222122212212221111121112221112222112212212111111111111111", "positions_angstrom": [[9.961, 8.242, 10.66], [6.573, 9.295, 10.49], [2.502, 8.068, 11.196], [6.634, 8.382, 7.415], [9.109, 4.595, 17.394], [3.826, 2.789, 8.73], [10.135, 6.905, 14.375], [9.465, 2.589, 8.182], [0.504, 2.255, 7.719], [6.005, 7.906, 11.135], [1.764, 7.522, 9.854], [0.215, 10.23, 7.676], [7.947, 9.561, 11.257], [9.564, 5.928, 5.995], [5.896, 0.26, 10.94], [0.152, 10.073, 6.041], [10.376, 3.163, 11.769], [6.36, 2.787, 10.3], [8.408, 1.641, 5.746], [4.251, 2.934, 7.19], [5.741, 6.997, 7.416], [6.276, 3.428, 15.885], [5.97, 5.375, 7.337], [7.142, 5.053, 6.274], [6.92, 5.374, 11.177], [5.689, 0.572, 6.008], [8.088, 7.968, 6.871], [10.138, 7.206, 8.306], [9.508, 1.891, 11.254], [1.688, 4.951, 12.459], [6.046, 4.365, 10.27], [8.391, 1.663, 7.38], [3.385, 3.227, 10.187], [6.766, 9.087, 8.857], [2.854, 0.858, 6.053], [1.548, 0.157, 5.381], [4.211, 0.313, 5.338], [1.466, 0.881, 9.895], [0.202, 7.088, 9.802], [7.625, 7.243, 13.049], [4.43, 4.396, 10.729], [7.09, 1.056, 17.011], [1.883, 3.799, 10.154], [4.683, 4.481, 6.891], [9.467, 9.421, 11.617], [2.506, 0.603, 11.15], [2.059, 0.652, 12.706], [9.284, 2.188, 9.697], [3.076, 2.492, 6.128], [0.505, 8.137, 13.746], [10.5, 5.606, 10.469], [6.43, 4.784, 8.773], [3.614, 7.034, 11.622], [9.149, 4.119, 7.786], [6.471, 6.648, 12.125], [2.651, 0.53, 7.664], [3.047, 9.581, 10.936], [9.586, 7.378, 6.772], [9.504, 0.503, 5.347], [8.792, 3.213, 5.347], [6.974, 1.133, 5.157], [5.828, 2.431, 12.845], [6.045, 9.573, 6.502], [6.46, 1.708, 11.502], [5.433, 1.809, 7.044], [8.686, 4.574, 6.292], [8.041, 1.793, 11.91], [3.638, 7.138, 15.965], [0.82, 4.407, 11.238], [1.196, 0.878, 8.297], [8.475, 4.504, 14.413], [10.424, 8.464, 5.875], [1.873, 5.19, 18.675], [6.101, 4.975, 18.104], [3.594, 3.276, 17.585], [1.797, 0.491, 14.623], [10.398, 1.367, 20.782], [3.866, 5.264, 18.754], [4.991, 7.01, 18.951], [8.954, 10.377, 18.677], [7.01, 3.232, 17.864], [0.837, 8.548, 17.118], [8.202, 8.03, 14.75], [6.817, 0.231, 18.822], [6.898, 5.146, 22.171], [7.106, 9.701, 15.022], [5.15, 9.098, 22.536], [8.588, 2.414, 19.013], [5.15, 7.73, 21.065], [5.486, 5.84, 13.145], [3.394, 3.896, 20.585], [6.898, 6.614, 20.776], [10.402, 3.895, 20.588], [10.398, 5.145, 22.174], [3.396, 1.366, 20.78], [10.514, 5.903, 18.748], [5.146, 3.849, 22.536], [1.651, 9.095, 22.537], [3.579, 3.995, 14.427], [10.397, 6.614, 20.781], [7.848, 6.649, 16.125], [1.65, 3.848, 22.548], [1.648, 1.038, 22.598], [8.648, 1.041, 22.596], [1.419, 8.038, 12.437], [8.645, 6.293, 22.595], [6.905, 3.894, 20.588], [5.149, 1.039, 22.59], [5.702, 2.252, 18.934], [5.149, 2.48, 21.064], [6.906, 9.143, 20.582], [3.058, 1.234, 17.654], [1.648, 7.73, 21.062], [1.647, 6.291, 22.595], [8.649, 7.732, 21.063], [3.496, 5.632, 13.01], [5.108, 7.83, 15.917], [6.663, 8.956, 17.794], [2.716, 8.086, 16.846], [4.735, 0.099, 18.084], [10.398, 10.392, 22.168], [5.435, 9.786, 16.288], [3.668, 0.164, 15.767], [7.898, 1.817, 14.492], [3.4, 6.615, 20.78], [6.901, 10.395, 22.167], [10.4, 9.144, 20.581], [1.542, 2.024, 18.956], [6.883, 6.902, 18.002], [8.621, 6.984, 18.967], [1.648, 2.482, 21.072], [8.65, 2.484, 21.069], [3.398, 10.391, 22.167], [8.654, 3.849, 22.546], [9.794, 1.864, 16.892], [9.674, 9.012, 13.206], [3.397, 5.144, 22.172], [6.902, 1.366, 20.777], [3.662, 5.656, 16.715], [5.15, 6.292, 22.598], [8.652, 9.098, 22.538], [8.8, 0.493, 15.726], [3.398, 9.143, 20.58], [1.249, 10.509, 17.554], [6.966, 3.286, 14.222], [3.019, 6.782, 14.519], [10.537, 6.655, 16.872], [10.117, 0.397, 11.488], [3.528, 1.876, 11.073], [10.25, 1.216, 18.51], [0.863, 4.511, 15.578], [1.315, 8.996, 14.86], [2.129, 2.106, 15.939], [2.653, 3.95, 15.96], [9.623, 5.296, 15.743], [9.482, 9.105, 16.076], [1.045, 7.692, 18.917], [10.421, 0.844, 14.639]]}, "run_times": ["melt and quench of 2 cells with the learned potential PET-MAD, 64 runs (158 atoms): 1,985 to 5,702 s each on 4 vCPUs (AMD EPYC, Intel Xeon).", "r²SCAN relaxation, 128 runs (158 atoms): 85 to 743 s each on 16 vCPUs (AMD EPYC, Intel Xeon).", "HSE06 single point, 4 runs (158 atoms): 402 to 542 s each on 16 vCPUs (AMD EPYC)."]}